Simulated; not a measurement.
{"formula": "C24H30Cd2N2O10", "space_group": "P-1", "property": "relaxed structure and formation energy", "method": {"name": "r²SCAN+rVV10", "program": "dft", "known_error": "On molecular and organic crystals with hydrogen in our tests, none with a Hubbard U, it put 14 formation energies 0.1 eV per atom below their measured enthalpies, and made volumes 5% too small, on average. Its competing phases and elements may have used one too. Put on one zero, their energies agreed within 0.13 meV per atom in nine of ten, but about one magnetic run in fifty ended in another state."}, "notes": ["DFT took every step of the relaxation. No distortion of lower symmetry was looked for, except any that an order of spins or orbitals brings, so the crystal may be unstable against one.", "The hull is built from a list of measured and predicted phases of these elements, in the same method. Most of those were relaxed by a learned potential and then loosely by DFT, which in a few left the potential's cell as it was.", "The formation energy leaves out zero-point energy, which matters with so much hydrogen, and in our tests those of compounds rich in N–H bonds lay 0.06 to 0.19 eV per atom below their measured enthalpies.", "An organic compound can lie far above the hull and still keep, since its bonds change only over high barriers.", "The groups are judged by their atoms' distances, and leave out bonds to metals.", "A label such as H1 counts that element's sites, in the structure's order.", "The formation energy is relative to N₂ molecules, H₂ molecules, hcp Cd, graphite and O₂ molecules.", "Our list of phases has no other structure of this formula, so none was compared.", "The gap in r²SCAN+rVV10 is typically 20 to 30% too narrow, by our tests."], "caution": "Some of these results are doubtful; see the notes after them.", "values": {"formation_energy_eV_per_atom": -0.423, "energy_above_hull_meV_per_atom": 117, "cohesive_energy_eV_per_atom": 4.77, "band_gap_eV": 4.29, "gap_is_direct": false, "least_direct_gap_eV": 4.35, "density_g_per_cm3": 2.02, "volume_Å3_per_atom": 8.83, "magnetic_order": "none", "covalent_groups_of_non_metals_per_formula_unit": {"C4H10N2": 1, "C10H8O4": 2, "H2O": 2}, "dimensions_of_bonding": 1, "is_polar": false, "nearest_neighbours_Å": {"H–O": 0.98, "N–H": 1.03, "H–C": 1.08, "C–O": 1.26, "C–C": 1.39, "Cd–O": 2.27}, "neighbours": {"N": "1 H at 1.03 Å, 2 C at 1.48 Å (C–N–C 110°) and 1 Cd at 2.29 Å", "H1, H2, H3, H5, H6, H8, H9, H11, H12, H13, H14 and H15": "1 C at 1.08 to 1.10 Å", "H4": "1 N at 1.03 Å, facing 1 O at 1.87 Å (N–H···O 166°)", "H7": "1 O at 0.99 Å, facing 1 O at 1.65 Å (O–H···O 173°)", "H10": "1 O at 0.98 Å, facing 1 O at 1.79 Å (O–H···O 170°)", "Cd": "5 O at 2.27 to 2.43 Å and 1 N at 2.29 Å", "C1 and C5": "2 H at 1.09 Å (108° apart), 1 N at 1.48 Å and 1 C at 1.52 Å (N–C–C 111 to 112°)", "C2, C3, C4 and C9": "1 H at 1.08 Å and 2 C at 1.39 to 1.40 Å (C–C–C 120 to 122°)", "C6 and C8": "3 C at 1.39 to 1.51 Å", "C7 and C12": "2 H at 1.09 to 1.10 Å (105° apart) and 2 C at 1.50 to 1.52 Å (C–C–C 115 to 116°)", "C10 and C11": "2 O at 1.26 to 1.27 Å (121 to 122° apart) and 1 C at 1.51 to 1.52 Å", "O1": "2 H at 0.98 and 0.99 Å (107° apart) and 1 Cd at 2.27 Å", "O2, O3, O4 and O5": "1 C at 1.26 to 1.27 Å and 1 Cd at 2.32 to 2.43 Å (C–O–Cd 89 to 94°)"}, "shortest_distances_of_other_pairs_Å": {"Cd–C": 2.7}, "lowest_mixture_of_other_formulas": [{"formula": "C", "share_of_atoms": 0.324}, {"formula": "NH3·H2O", "space_group": "Pbca", "share_of_atoms": 0.206, "formation_energy_eV_per_atom": -0.675}, {"formula": "H2O", "space_group": "R-3", "share_of_atoms": 0.176, "formation_energy_eV_per_atom": -1.067, "structure_is_from": "the Materials Project"}, {"formula": "CH4", "space_group": "I-43m", "share_of_atoms": 0.147, "formation_energy_eV_per_atom": -0.258, "structure_is_from": "the Materials Project"}, {"formula": "Cd(OH)2", "space_group": "Cm", "share_of_atoms": 0.147, "formation_energy_eV_per_atom": -1.19, "structure_is_from": "the Materials Project"}], "energy_above_that_mixture_meV_per_atom": 117}, "structure": {"cell": {"a": 5.774, "b": 9.595, "c": 12.043, "alpha": 106.26, "beta": 108.92, "gamma": 91.7}, "sites": [["N", "2i", 0.0165, -0.0025, 0.3815], ["H", "2i", 0.0417, 0.3745, 0.3085], ["H", "2i", 0.0968, 0.7939, 0.5793], ["H", "2i", 0.038, 0.3758, 0.9437], ["H", "2i", 0.1615, 0.0502, 0.6717], ["H", "2i", 0.1374, 0.792, 0.3776], ["H", "2i", 0.1757, 0.4463, 0.1552], ["H", "2i", 0.2021, 0.8919, 0.9404], ["H", "2i", 0.1858, 0.1891, 0.5272], ["H", "2i", 0.1911, 0.5483, 0.5383], ["H", "2i", 0.3096, 0.8502, 0.8317], ["H", "2i", 0.3281, 0.9414, 0.501], ["H", "2i", 0.4516, 0.4625, 0.5797], ["H", "2i", 0.3221, 0.1911, 0.9448], ["H", "2i", 0.423, 0.6731, -0.0107], ["H", "2i", 0.53, 0.352, 0.7409], ["Cd", "2i", 0.1855, 0.0563, 0.2504], ["C", "2i", -0.0014, 0.1343, 0.4715], ["C", "2i", 0.0215, 0.4917, 0.1782], ["C", "2i", 0.0548, 0.5498, 0.7362], ["C", "2i", 0.0997, 0.4095, 0.878], ["C", "2i", 0.1364, 0.8944, 0.446], ["C", "2i", 0.2554, 0.4945, 0.7073], ["C", "2i", 0.345, 0.5422, 0.6184], ["C", "2i", 0.3024, 0.3536, 0.8512], ["C", "2i", 0.3763, 0.3965, 0.7649], ["C", "2i", 0.4143, 0.8469, 0.1421], ["C", "2i", 0.5036, 0.6907, 0.6706], ["C", "2i", 0.4461, 0.2584, 0.922], ["O", "2i", 0.1965, 0.9106, 0.8628], ["O", "2i", 0.2163, 0.8815, 0.0772], ["O", "2i", 0.4079, 0.2693, 0.4005], ["O", "2i", 0.5469, 0.7692, 0.7806], ["O", "2i", 0.5039, 0.0976, 0.7422]], "relaxed_in": "r²SCAN+rVV10", "before_relaxation": {"source": "a measured one from the Crystallography Open Database", "space_group": "P-1", "cell": {"a": 5.959, "b": 9.846, "c": 11.761, "alpha": 101.28, "beta": 104.02, "gamma": 95.85}, "sites": [["N", "2i", 0.0312, 0.0134, 0.3826], ["H", "2i", 0.0511, 0.4445, 0.2808], ["H", "2i", 0.0722, 0.8001, 0.5689], ["H", "2i", 0.086, 0.3126, 0.9568], ["H", "2i", 0.1158, 0.0266, 0.6629], ["H", "2i", 0.134, 0.825, 0.3834], ["H", "2i", 0.141, 0.5388, 0.1294], ["H", "2i", 0.148, 0.884, 0.9288], ["H", "2i", 0.1605, 0.1828, 0.52], ["H", "2i", 0.1648, 0.5459, 0.5652], ["H", "2i", 0.208, 0.817, 0.827], ["H", "2i", 0.2922, 0.9447, 0.4893], ["H", "2i", 0.3801, 0.4659, 0.5738], ["H", "2i", 0.3911, 0.184, 0.969], ["H", "2i", 0.3918, 0.7063, 0.0198], ["H", "2i", 0.4955, 0.3483, 0.7365], ["Cd", "2i", 0.2277, 0.0883, 0.2558], ["C", "2i", 0.006, 0.1347, 0.4727], ["C", "2i", 0.0115, 0.5609, 0.1559], ["C", "2i", 0.0421, 0.4959, 0.7534], ["C", "2i", 0.1246, 0.3499, 0.8959], ["C", "2i", 0.1318, 0.9074, 0.4435], ["C", "2i", 0.2355, 0.4636, 0.7138], ["C", "2i", 0.3052, 0.5305, 0.62], ["C", "2i", 0.319, 0.3157, 0.8573], ["C", "2i", 0.3688, 0.3724, 0.7648], ["C", "2i", 0.4251, 0.8815, 0.1504], ["C", "2i", 0.4694, 0.6686, 0.6713], ["C", "2i", 0.4771, 0.2297, 0.9229], ["O", "2i", 0.105, 0.8581, 0.8521], ["O", "2i", 0.2579, 0.9319, 0.0924], ["O", "2i", 0.3936, 0.2968, 0.3866], ["O", "2i", 0.4623, 0.7476, 0.7664], ["O", "2i", 0.4947, 0.0769, 0.7385]]}}, "measured": ["The calculation began from the structure of COD 1563296 (Gu et al., Journal of Solid State Chemistry, 2011, doi:10.1016/j.jssc.2011.01.030)."], "notes_on_the_results": {"notes": ["The crystal's relaxation moved far from the starting structure.", "Its volume ends 7% smaller than in the measured structure from which it began. The calculation leaves out thermal and zero-point expansion.", "The strongest bonds, judged by their lengths, form chains, and the shortest contact between those is H–O at 1.65 Å. Between atoms other than H it is O–O at 2.64 Å.", "Started from a learned potential's guess instead, DFT ends with 58 of the 68 atoms over 0.15 Å from the places that are given, by up to 0.91 Å for O, in a cell that is strained by up to 9%. That is 74 meV higher for all 68 atoms together, though on another k-mesh.", "No moments survive from a start with parallel spins.", "The band gap is indirect, from Γ to the zone-boundary point k = (0.5, 0, −0.5). The least direct gap lies at the zone-boundary point k = (0.5, 0, −0.5). Here k is in the reciprocal axes of the conventional cell."]}, "run_times": {"relaxation_and_ground_state": ["The learned potential PET-MAD, first guess at the structure, which DFT may not use (68 atoms): 53 s on 4 vCPUs (AMD EPYC).", "r²SCAN+rVV10 single point, 2 runs (68 atoms, 16 k-points, spin-polarised): 20 to 21 s each on 16 vCPUs (AMD EPYC).", "r²SCAN+rVV10 relaxation, 7 runs (68 atoms): from 19 s (12 k-points, 7 steps) to 62 s (16 k-points, 17 steps) on 16 vCPUs (AMD EPYC), summing to 4.3 min.", "r²SCAN+rVV10 single point with band energies, 3 runs (68 atoms, 16 k-points): from 14 s (bands at 15 k-points) to 50 s (bands at 80 k-points) on 16 vCPUs (AMD EPYC), summing to 85 s.", "Together these used 1.8 vCPU-hours."]}}